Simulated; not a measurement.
{"material": "amorphous Al₃₅Si₂₈B₁₉Zr₁₈ oxynitride with 45% N", "family": "silicate glasses and oxynitrides", "design": {"base": "Al", "second": "Si", "second_percent": 28, "third": "Zr", "third_percent": 18, "fourth": "B", "fourth_percent": 19, "nitrogen": 45}, "nominal_atomic_percent": {"Al": 14.51, "B": 7.88, "N": 26.35, "O": 32.2, "Si": 11.61, "Zr": 7.46}, "method": "The learned potential PET-MAD-S 1.6 cooled 6 melts of about 99 atoms (starting temperature 4000 to 4400 K) at 110 to 120 K/ps, with its pressure corrected to DFT's, to 45% of their starting temperature, and then to 300 K in a few ps. r²SCAN+rVV10 then relaxed each glass's atoms and volume at 0 K. Springs kept the hot anions from pairing. So fast a quench leaves more disorder than a real glass has, and the composition may really crystallise or unmix. VASP then calculated the cells in r²SCAN+rVV10 at one k-point, without spin. A cell counts as relaxed if no force is over 0.15 eV/Å. A learned potential proposes how the ions follow a strain or a field, and directions in which it slides are pinned. That can leave one cell's modulus a fifth too high. The moduli are Voigt's averages, an upper bound. Neighbours are counted within 1.32 times the cation's usual distance to its three nearest anions, and their means are over the cations. The mean bond length averages each kind of bond's median. The formation energy is from the elements' crystals and molecules, whose runs had their own cutoff and k-meshes, with no correction. The electrons' responses are plain r²SCAN's. The spectrum is of independent electrons on a finer mesh, with the empty bands raised by HSE06's shift. Tauc's line is fitted where α is 30,000 to 200,000 per cm, and no gap is given where it ends well below the cells' lowest transitions. The index is at 633 nm, from ε∞ in a finite field, with that spectrum's dispersion.", "check_against_measurements": {"summary": "Against measurements on dense films and bulk glasses of oxides and oxynitrides, this method's mean error, and its root-mean-square error in a change, were: density 1% low and 5% (45 cases); Young's modulus 18% low and 21% (29 cases); index 1% high and 3% (34 cases); dielectric constant κ 3% low and 37% (76 cases); Tauc gap 13% low and 23% (31 cases, and 1 with no value). Over amorphous materials of all sorts, they were 1% high and 2% for 50 bond lengths, and 1% high and 13% for 53 coordination numbers. No formation energy or thermal conductivity was compared.", "properties": {"density": {"bar": "met", "least_change_taken_as_resolved": "12%"}, "Young's modulus": {"bar": "missed, with an error in a change of 21% (23% among films), against a bar of 11% and 64% for predicting no change", "least_change_taken_as_resolved": "26%"}, "refractive index": {"bar": "missed, with an error in a change of 4.1% among films, against a bar of 3.5% and 19% for predicting no change", "least_change_taken_as_resolved": "7%"}, "dielectric constant κ": {"bar": "missed, with an error in a change of 37% (45% among films), against a bar of 15% and 90% for predicting no change", "least_change_taken_as_resolved": "45%"}, "Tauc gap": {"bar": "missed, with an error in a change of 23%, against a bar of 9% and 39% for predicting no change", "least_change_taken_as_resolved": "26%"}, "mean bond length": {"bar": "missed, with an error in a change of 2.7% among films, against a bar of 2% and 22% for predicting no change", "least_change_taken_as_resolved": "4%"}, "mean coordination number": {"bar": "missed, with an error in a change of 13% (15% among films), against a bar of 10% and 69% for predicting no change", "least_change_taken_as_resolved": "17%"}}}, "caution": "Some of these results are doubtful; see the notes after them.", "density_g_per_cm3": {"mean": 3.425, "standard_error": 0.063, "cells": 6}, "youngs_modulus_gpa": {"mean": 142.512, "standard_error": 7.649, "cells": 6}, "refractive_index": {"mean": 1.963, "standard_error": 0.023, "cells": 4}, "static_dielectric_constant": {"mean": 10.438, "standard_error": 0.668, "cells": 4}, "tauc_gap_ev": {"mean": 3.723, "standard_error": 0.156, "cells": 4}, "mean_coordination": {"mean": 4.259, "standard_error": 0.07, "cells": 6}, "mean_bond_length_angstrom": {"mean": 1.831, "standard_error": 0.009, "cells": 6}, "formation_energy_ev_per_atom": {"mean": -2.209, "standard_error": 0.012, "cells": 6}, "reuss_lower_bound_on_youngs_modulus_gpa": 131.988, "neighbours": {"Al": {"N": {"number": 1.977, "median_distance_angstrom": 1.877}, "O": {"number": 2.384, "median_distance_angstrom": 1.828}}, "B": {"N": {"number": 1.979, "median_distance_angstrom": 1.443}, "O": {"number": 0.936, "median_distance_angstrom": 1.392}}, "N": {"Al": {"number": 1.083, "median_distance_angstrom": 1.877}, "B": {"number": 0.592, "median_distance_angstrom": 1.443}, "Si": {"number": 0.943, "median_distance_angstrom": 1.719}, "Zr": {"number": 0.739, "median_distance_angstrom": 2.182}}, "O": {"Al": {"number": 1.068, "median_distance_angstrom": 1.828}, "B": {"number": 0.229, "median_distance_angstrom": 1.392}, "Si": {"number": 0.677, "median_distance_angstrom": 1.654}, "Zr": {"number": 0.76, "median_distance_angstrom": 2.151}}, "Si": {"N": {"number": 2.145, "median_distance_angstrom": 1.719}, "O": {"number": 1.884, "median_distance_angstrom": 1.654}}, "Zr": {"N": {"number": 2.578, "median_distance_angstrom": 2.182}, "O": {"number": 3.244, "median_distance_angstrom": 2.151}}}, "spectrum": {"note": "Near and below the gap it includes the defect states that so fast a quench leaves.", "photon_energy_ev": [2.7, 3.2, 3.7, 4.2, 4.7, 5.2, 5.7, 6.2, 6.7], "epsilon_2": [0.0, 0.002, 0.046, 0.172, 0.464, 0.946, 1.426, 1.853, 2.192]}, "notes_on_the_results": {"known_limit": "Over the 6 cells of amorphous Al₃₅Si₂₈B₁₉Zr₁₈ oxynitride with 45% N, 4 of the 47 B atoms have only two neighbours. The learned potential's fast quench often leaves such atoms, so boron's coordination here, and the properties that depend on it, needn't be a real glass's.", "remarks": ["HSE06's highest filled and lowest empty levels at Γ, which may be a defect's, lie 3.81, 3.47, 3.97, 3.27 eV apart in the cells. It puts the six levels on each side of the gap 0.97 eV further apart, on average, than r²SCAN does.", "Tauc's line is fitted to the cells' mean r²SCAN spectrum of independent electrons, raised by that much, where α is 30,000 to 200,000 cm⁻¹. α first reaches 10,000 cm⁻¹ at 4.00 eV and 100,000 cm⁻¹ at 5.10 eV.", "The cells' own indices are 1.932, 2.022, 1.920, 1.975, and those cells' mean density is 3.435 g/cm³."]}, "run_times": ["melt and quench on the learned potential PET-MAD-S 1.6 (with VASP's single points, to correct its pressure), 6 runs (99 to 101 atoms): 5,174 to 5,869 s each on 4 vCPUs (AMD EPYC).", "r²SCAN+rVV10 relaxation in VASP, 6 runs (99 to 101 atoms): 263 to 433 s each on 16 vCPUs (AMD EPYC).", "r²SCAN response to a field in VASP, 4 runs (99 to 101 atoms): 1,044 to 1,193 s each on 16 vCPUs (AMD EPYC).", "r²SCAN+rVV10 force constants in VASP, 4 runs (99 to 101 atoms): 344 to 571 s each on 16 vCPUs (AMD EPYC, Intel Xeon).", "r²SCAN+rVV10 elastic constants in VASP, 6 runs (99 to 101 atoms): 516 to 1,030 s each on 16 vCPUs (AMD EPYC, Intel Xeon).", "HSE06 levels in VASP, 4 runs (99 to 101 atoms): 144 to 157 s each on 16 vCPUs (AMD EPYC).", "r²SCAN optical spectrum in VASP, 4 runs (99 to 101 atoms): 405 to 787 s each on 16 vCPUs (AMD EPYC, Intel Xeon)."]}